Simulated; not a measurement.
{"formula": "Ga7AlP8", "space_group": "F-43m", "property": "pair of antisites", "of": {"defect": "Al and Ga on each other's sites", "charge": 0}, "method": {"name": "r²SCAN supercell, relaxed in a fixed cell", "program": "dft", "known_error": "It wasn't checked against measurement; in seven tests a larger cell changed it by up to 0.34 eV, and may change it by more where the two atoms aren't neighbours or leave their sites."}, "notes": ["Two nearby atoms of unlike elements, from among Al and Ga, were exchanged in a supercell of 64 atoms that repeats every 10.9 Å, and all atoms were relaxed in the fixed cell.", "Only the neutral defect was calculated, though in a crystal with a gap a charged one may cost less.", "An element's sites are numbered in the order in which the structure lists them.", "The remaining notes are on the crystal's structure and ground state.", "The gap in r²SCAN is typically 20 to 30% too narrow, by our tests."], "structure": {"cell": {"a": 10.912}, "sites": [["Ga", "4a", 0, 0, 0], ["Ga", "24g", 0.0001, 0.25, 0.25], ["Al", "4b", 0.5, 0.5, 0.5], ["P", "16e", 0.375, 0.375, 0.375], ["P", "16e", 0.875, 0.875, 0.875]], "relaxed_in": "r²SCAN", "starting_structure": "an ordered model of a disordered alloy, made by putting other elements into a structure from the Materials Project or the Crystallography Open Database and relaxing it with the learned potential PET-OMat"}, "values": {"energy_to_exchange_two_nearby_atoms_eV": 0.0}, "ground_state": {"method": "r²SCAN", "program": "dft", "energy_above_hull_meV_per_atom": 2, "magnetic_order": "none"}, "notes_on_the_results": {"notes": ["The cheapest pair is Al–Ga2 (3.86 Å), whose exchange takes 0.00 eV.", "The mean distance to the atoms that were nearest to each site goes from 2.36 to 2.36 Å with Ga on Al's site (4 P) and from 2.36 to 2.37 Å with Al on Ga2's site (4 P).", "The crystal's gap in r²SCAN is 1.86 eV, and the swap leaves no level deep in it, and no free electrons or holes.", "A learned potential (PET-OMat) gave DFT its first guesses, and found no other low minimum by pushing the atoms around this pair, leaving aside any in which it goes back. Also relaxed: Al–Ga1 (5.46 Å), at the same energy."]}, "run_times": {"this_property": ["The learned potential PET-OMat, relaxations of a supercell with an antisite pair (64 atoms, 2 defect positions): 24 s on 16 vCPUs (AMD EPYC).", "r²SCAN relaxation in a fixed cell, 3 runs (64 atoms, 4 k-points, 3 steps): 15 to 19 s each on 16 vCPUs (AMD EPYC), summing to 52 s.", "r²SCAN single point, 4 runs (64 atoms): from 19 s (4 k-points, spin-polarised) to 45 s (3×3×3 k-mesh) on 16 vCPUs (AMD EPYC), summing to 2.1 min.", "r²SCAN single point, 4 runs: from 8 s (16 atoms, 16 k-points) to 92 s (64 atoms, 4 k-points, spin-polarised) on 4 vCPUs (AMD EPYC), summing to 2.9 min.", "Together these used 65 vCPU-minutes.", "Its runs, timed or not, include those on the perfect crystal."]}}